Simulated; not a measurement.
{"formula": "BiMoS", "space_group": "C2/m", "property": "band gap", "method": {"name": "HSE06, without phonons or spin–orbit coupling, but for the values that name the coupling", "program": "dft", "known_error": "In our tests HSE06 closed several narrow gaps, of up to 0.3 eV, and an optical one of 0.75 eV. A zero can also be false where the real crystal has a lower symmetry."}, "notes": ["The calculation keeps the crystal's symmetry, so it could miss a gap that needs orbitals or charges to order, or atoms to pair."], "values": {"band_gap_eV": 0.0, "band_gap_with_spin_orbit_eV": 0.0}, "structure": {"cell": {"a": 13.022, "b": 3.24, "c": 6.702, "beta": 111.49}, "sites": [["Bi", "4i", 0.1248, 0, 0.4748], ["Mo", "4i", 0.2382, 0, 0.1528], ["S", "4i", 0.3906, 0, 0.042]], "relaxed_in": "r²SCAN+rVV10", "starting_structure": "a calculated one from the Alexandria database"}, "ground_state": {"method": "r²SCAN+rVV10", "program": "dft", "energy_above_hull_meV_per_atom": 56, "band_gap_eV": 0.0, "band_gap_with_spin_orbit_eV": 0.0, "magnetic_order": "none"}, "notes_on_the_results": {"notes": ["When HSE06 is made self-consistent with spin–orbit coupling, there is still no gap."]}, "run_times": {"this_property": ["HSE06 single point with band energies (6 atoms, 108 k-points, bands at 7 k-points): 9 s on 16 vCPUs (AMD EPYC).", "HSE06 single point (6 atoms, 108 k-points): 12 s on 16 vCPUs (AMD EPYC).", "r²SCAN+SOC single point with band energies (6 atoms, 200 k-points, with a search for the band edges over many further k-points): 11 s on 16 vCPUs (AMD EPYC).", "HSE06+SOC single point with band energies (6 atoms, 108 k-points, bands at 1 k-point): 86 s on 16 vCPUs (AMD EPYC).", "r²SCAN single point, 2 runs (6 atoms): 8 s (80 k-points) and 16 s (756 k-points) on 4 vCPUs (AMD EPYC).", "r²SCAN single point with band energies (6 atoms, 384 k-points, bands at 432 k-points): 7 s on 16 vCPUs (AMD EPYC).", "Together these used 35 vCPU-minutes."]}}